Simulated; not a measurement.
{"formula": "Sr3Ca", "space_group": "Pm-3m", "property": "Bader charges", "method": {"name": "r²SCAN, with Bader's analysis of the density", "program": "our DFT code", "known_error": "In our tests on over 100 crystals, our DFT code's and VASP's mean charges of an element differed by 0.01 e in the median, and by about 0.3 e at most, in perchlorates, where our DFT code's match a calculation with all the electrons."}, "notes": ["A Bader charge is not an oxidation state: in a salt it's usually smaller, and in an alloy it also counts how the atoms share the space.", "Our own script averages the atoms' charges, and gives any maximum of the density on a bond between two like atoms of a non-metal or metalloid to those atoms.", "Electrons between the atoms, as in an electride, count as an atom's unless the density has a maximum there."], "caution": "The crystal's structure or ground state is in some doubt; see the notes after the results.", "values": {"mean_charges_e": {"Sr": 0.44, "Ca": -1.32}, "mean_basin_volumes_Å3": {"Sr": 44.5, "Ca": 79.3}}, "structure": {"cell": {"a": 5.971}, "sites": [["Sr", "3c", 0, 0.5, 0.5], ["Ca", "1a", 0, 0, 0]], "relaxed_in": "r²SCAN", "starting_structure": "a calculated one from the Alexandria database"}, "ground_state": {"method": "r²SCAN", "program": "our DFT code", "energy_above_hull_meV_per_atom": 21, "magnetic_order": "ferromagnetic", "kind_of_order_is_decided_in_this_method": false}, "notes_on_the_results": {"notes": ["The remaining notes are on the crystal's structure and ground state.", "The magnetic order is undecided, since no order with opposed spins was tried. DFT often gives a metal weak moments that the real one lacks, so this one's may not be real."]}, "run_times": {"this_property": ["Our DFT code, r²SCAN single point with Bader charges (4 atoms, 11×11×11 k-mesh, spin-polarised): 67 s on 4 vCPUs (Intel Xeon)."]}}